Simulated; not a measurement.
{"formula": "HC(NH2)2Eu(HCO2)4", "space_group": "C222_1", "property": "a calculation that gave no result", "of": {"calculation": "magnetocrystalline anisotropy", "settings": {"functional": "r2SCAN", "self-consistent": true}}, "method": {"name": "magnetocrystalline anisotropy, for the crystal as relaxed in r²SCAN+rVV10", "program": "dft"}, "notes": ["The remaining notes are on the crystal's structure and ground state.", "r²SCAN puts Eu's filled 4f levels too high, which narrows the gap of a compound of divalent Eu or closes it, and its volume can be 5% too small. It also binds trivalent Eu too weakly, by about 0.6 eV for each Eu atom beyond its usual error, in our test against measurement.", "Beside the open 4f shell of trivalent Ce, Eu or Yb, the gap in r²SCAN+rVV10 usually opens at the 4f levels, and was 4 to 8 times too narrow in our tests on five oxides.", "r²SCAN+rVV10 can choose the wrong magnetic order, or give one to a crystal that really has none."], "caution": "The crystal's structure or ground state is in some doubt; see the notes after the results.", "structure": {"cell": {"a": 6.692, "b": 18.585, "c": 8.541}, "sites": [["N", "8c", 0.1391, 0.0591, 0.3316], ["H", "4a", 0.2609, 0, 0], ["H", "4b", 0, 0.1502, 0.25], ["H", "4b", 0, 0.8111, 0.25], ["H", "8c", 0.1578, 0.0047, 0.3268], ["H", "8c", 0.2041, 0.214, 0.0471], ["H", "8c", 0.2345, 0.09, 0.3963], ["Eu", "4b", 0, 0.3564, 0.25], ["C", "4a", 0.426, 0, 0], ["C", "4b", 0, 0.0916, 0.25], ["C", "4b", 0, 0.8705, 0.25], ["C", "8c", 0.2347, 0.26, 0.9682], ["O", "8c", 0.0158, 0.4522, 0.0754], ["O", "8c", 0.1613, 0.0979, 0.7806], ["O", "8c", 0.1772, 0.321, 0.0116], ["O", "8c", 0.1749, 0.2521, 0.3422]], "relaxed_in": "r²SCAN+rVV10", "starting_structure": "a measured one from the Crystallography Open Database"}, "ground_state": {"method": "r²SCAN+rVV10", "program": "dft", "energy_above_hull_meV_per_atom": 131, "magnetic_order": "ferromagnetic", "kind_of_order_is_decided_in_this_method": false}, "notes_on_the_results": {"notes": ["The anisotropy is not settled, since the spins' response to spin–orbit coupling comes out unstable. An unstable response may be the method's fault, or the calculated collinear order may be no minimum.", "The remaining notes are on the crystal's structure and ground state.", "Its Eu has a moment of about 6 μB, which marks it as trivalent, or nearly so. The real trivalent ion has no moment in its ground state, since its orbital moment, which is left out here, cancels its spin. r²SCAN+rVV10 also puts its one empty majority-spin 4f level at or just above the Fermi level, which closes any real gap or makes it far too narrow.", "The magnetic order is undecided, since the lowest states are too close to rank with confidence."]}, "run_times": {"this_calculation": ["r²SCAN single point with force-theorem magnetic anisotropy, stopped by an error, 3 runs (50 atoms, 36 k-points, spin-polarised): 2.9 to 3.8 min each on 16 vCPUs (AMD EPYC), summing to 9.7 min."]}}